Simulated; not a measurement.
{"formula": "AgFeOSe", "space_group": "P4/nmm", "property": "band gap and magnetic moments under pressure", "method": {"name": "r²SCAN, from cells of slightly less and more volume with the shape and atoms relaxed, at 0 K", "program": "dft", "known_error": "In our tests of r²SCAN on nine mostly stiff crystals without moments, the gap's dE/d ln V was on average 1.0 eV from the measured one and its dE/dP 7 meV per GPa, though a soft crystal's error per GPa can be many times that, and those tests say nothing of a magnet's slopes."}, "notes": ["The remaining notes are on the crystal's structure and ground state.", "r²SCAN can choose the wrong magnetic order, or give one to a crystal that really has none."], "caution": "Some of these results are doubtful; see the notes after them.", "structure": {"origin_choice": 2, "cell": {"a": 3.813, "c": 9.371}, "sites": [["Ag", "2c", 0.25, 0.25, 0.3593], ["Fe", "2c", 0.25, 0.25, 0.9295], ["O", "2a", 0.75, 0.25, 0], ["Se", "2c", 0.25, 0.25, 0.6772]], "relaxed_in": "r²SCAN", "starting_structure": "a calculated one from the Open Quantum Materials Database"}, "values": {"gap_slope_with_pressure_meV_per_GPa": null, "gap_slope_with_log_volume_eV": null, "least_direct_gap_slope_with_log_volume_eV": null, "log_moment_slope_with_log_volume": 0.14, "hydrostatic_bulk_modulus_GPa": 76.3}, "ground_state": {"method": "r²SCAN", "program": "dft", "energy_above_hull_meV_per_atom": 63, "band_gap_eV": 0.06, "magnetic_order": "antiferromagnetic"}, "notes_on_the_results": {"notes": ["With 1% less and more volume (steps of 0.01 in ln V), and the shape and atoms relaxed, in the same magnetic order, the pressure changes by +0.78 and −0.74 GPa, which is a bulk modulus of 76.3 GPa. Each 1% of volume changes a by 0.16% and c by 0.67%.", "The r²SCAN gap falls under 0.05 eV, which counts as none, when squeezed, so no slope is given. From the squeezed cell to the stretched one, the conduction bands begin 0.042, 0.056 and 0.069 eV above the top of the valence bands.", "The integral of the spin density's size, which is 1.06 μB per atom, changes by −0.14% when squeezed and by +0.14% when stretched, so d ln m/d ln V is 0.14.", "In this method a strain lowers the structure's energy, so it is mechanically unstable, and these results are for it with its symmetry kept.", "The remaining notes are on the crystal's structure and ground state.", "The crystal's relaxation began in space group Aem2 with 8 atoms in the primitive cell, and ended within 0.03 Å of the higher symmetry of space group P4/nmm.", "Without a U, the gap in r²SCAN of a compound with moments on an open d shell can be several times too narrow."]}, "run_times": {"this_property": ["r²SCAN relaxation in a fixed cell, 6 runs (16 atoms, 336 k-points, spin-polarised): from 28 s (1 step) to 3.4 min (4 steps) on 16 vCPUs, summing to 8.6 min.", "r²SCAN single point with band energies, 3 runs (16 atoms, 336 k-points, bands at 170 k-points, spin-polarised): 42 s to 2.5 min each on 16 vCPUs, summing to 4.2 min.", "Together these used 3.4 vCPU-hours."]}}